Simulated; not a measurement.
{"material": "I4/mmm TaNi₂(001) on Pnma NiSi(111)", "family": "joints between two conductors", "design": {"substrate": "NiSi", "film": "TaNi2", "fit": 1}, "method": "One abrupt interface between two stoichiometric slabs in vacuum, at 0 K, with the film strained to the substrate. Indices are on the axes of each space group's standard setting. Each crystal was relaxed beforehand in r²SCAN+rVV10 in VASP. The learned potential PET-MAD ranked its faces and endings, and with D3 chose the arrangement, and but for magnetic metals and some other magnets set the film's thinning and inner displacements and each slab's far face, which DFT holds as they are. r²SCAN+rVV10 in our DFT code (PAW, 480 eV, dipole correction) relaxed up to 6 Å on each side of the interface, and the same atoms of each slab alone, for up to three pairs of endings. The values are those of the pair with the highest work of separation less the cost of its two cuts, which is the potential's less what the bare slabs gain in DFT.", "check_against_measurements": {"summary": "The works were compared with published values for 30 pairs. The 6 pairs of solid elements, whose values rest on estimated surface energies, were 0.27 J/m² off (root mean square), but the 24 of a metal on a carbide, nitride or boride, mostly measured as liquid drops and then raised by 28% (the median by which the solid metals' calculated surface energies exceed their liquids' measured surface tensions), were 1.3 J/m² too high on average, and their differences hardly beat predicting none (1.15 against 1.26 J/m²). The work functions of 41 faces, nearly all of elements, were 0.31 eV off, and 0.11 eV too low on average. Works between other compounds, and the distance, are unchecked. About a fifth of the library was added after this comparison: most of its magnets, ordered alloys and semimetals, every crystal of over 24 atoms, and those with Pr, Nd or a noble gas.", "properties": {"work of separation": {"bar": "missed, with an error in a change of 1.18 J/m², against a bar of 0.45 and 1.44 for predicting no change", "least_change_taken_as_resolved": "1.45 J/m²"}, "contact potential": {"bar": "missed, with an error in a change of 0.41 eV, against a bar of 0.30 and 0.82 for predicting no change", "least_change_taken_as_resolved": "0.45 eV"}}}, "warnings": ["Nothing tests how far the two crystals would react in time, or whether this interface could be grown. Other faces, endings or oxygen contents can give very different values."], "caution": "Some of these results are doubtful; see the notes after them.", "substrate": {"formula": "NiSi", "space_group": "Pnma", "lattice_lengths_A": [5.109, 3.329, 5.567], "face": "(111)", "cells_in_the_ending": 1, "outer_planes_before_relaxing": "NiSi, NiSi₂ at 0.4 Å, Si at 0.8 Å, Ni₂ at 1.6 Å", "on_the_relaxed_bare_face": "each element's outermost atom lies at a depth of 0.0 Å for Si and 0.2 Å for Ni", "bare_work_function_eV": 4.83}, "film": {"formula": "TaNi2", "space_group": "I4/mmm", "lattice_lengths_A": [3.135, 3.135, 7.807], "face": "(001)", "cells_in_the_ending": 1, "outer_planes_before_relaxing": "Ni, Ta at 1.3 Å, Ni at 2.6 Å", "on_the_relaxed_bare_face": "each element's outermost atom lies at a depth of 0.0 Å for Ni and 1.3 Å for Ta", "note": "The lattice lengths are the unstrained crystal's, and the bare levels the strained film's.", "bare_work_function_eV": 5.2}, "fit": "8 cells of TaNi₂(001) on 2 of NiSi(111), with [100] along [1-10], in 75.9 Å² and 152 atoms; the film is strained by +0.9% and −4.2% in the plane and +1.5% along its normal", "values": {"work_of_separation_J_per_m2": 4.22, "shortest_distance_across_A": 2.19, "contact_potential_eV": 0.38}, "standard_errors": {"work_of_separation_J_per_m2": 0.06, "contact_potential_eV": 0.15, "shortest_distance_across_A": 0.03}, "definitions": {"work_of_separation_J_per_m2": "The energy to part the interface into two relaxed slabs, with the film still strained.", "shortest_distance_across_A": "The shortest distance between an atom of the substrate and one of the film.", "contact_potential_eV": "The film's work function less the substrate's, on the bare faces that join.", "standard_errors": "Rough allowances for tied endings, a field in a slab, charge in r²SCAN's bands or a semimetal's gap on the k-mesh. They aren't statistical, and leave out the method's own error."}, "search": ["the learned potential PET-MAD, with D3's dispersion, relaxed 30 placings of 3 pairs of endings, and has a work of separation of 4.46 J/m² for this one", "NiSi ends, before relaxing and in one cell of its face, in NiSi, NiSi₂ at 0.4 Å, Si at 0.8 Å, Ni₂ at 1.6 Å", "TaNi₂ ends, before relaxing and in one cell of its face, in Ni, Ta at 1.3 Å, Ni at 2.6 Å"], "other_endings": ["in the same DFT with NiSi ending in Ni, NiSi at 0.8 Å, NiSi₂ at 1.2 Å, Si at 1.5 Å (the cut goes through a plane of Ni₂, and leaves it partly filled, with Ni), which ranks 0.02 J/m² behind: contact potential +0.43 eV and work of separation 4.10 J/m², with a bare work function of 4.78 eV for NiSi and Ni–Si nearest across (its joined cell's furthest atom, of Si, moved 0.88 Å)", "in the same DFT with NiSi ending in Ni₂, NiSi at 1.1 Å, NiSi₂ at 1.4 Å, Si at 1.8 Å, which ranks 0.11 J/m² behind: contact potential +0.68 eV and work of separation 4.12 J/m², with a bare work function of 4.52 eV for NiSi and Ni–Ni nearest across (its joined cell's furthest atom, of Ni, moved 0.87 Å)", "another pair of endings ties with the first, in this ranking or in the potential's alone, so its values could have come first"], "bonding": "shortest distance across 2.19 Å (Ni–Si, the film's atom first); contacts within 1.17 times their covalent radii and 0.7 Å of both atoms' shortest: Ni–Si 26.3 per nm² at 2.19–2.57 Å, Ni–Ni 14.5 per nm² at 2.31–2.88 Å, Ta–Si 5.3 per nm² at 2.77–2.90 Å, Ta–Ni 2.6 per nm² at 2.87–2.90 Å", "structure": {"cell_A": [[6.098, 0.0, 0.0], [2.464, 12.453, 0.0], [0.0, 0.0, 38.4]], "symbols": "Ni Ni Si Ni Si Si Ni Si Ni Ni Si Ni Si Si Ni Si Ni Ni Si Ni Si Si Ni Si Ni Ni Si Ni Si Si Ni Si Ni Ni Si Ni Si Si Ni Si Ni Ni Si Ni Si Si Ni Si Ni Ni Si Ni Si Si Ni Si Ni Ni Si Ni Si Si Ni Si Ni Ni Si Ni Si Si Ni Si Ni Ni Si Ni Si Si Ni Si Ni Ta Ni Ni Ta Ni Ni Ta Ni Ni Ta Ni Ni Ta Ni Ni Ta Ni Ni Ta Ni Ni Ta Ni Ni Ta Ni Ni Ta Ni Ni Ta Ni Ni Ta Ni Ni Ta Ni Ni Ta Ni Ni Ta Ni Ni Ta Ni Ni Ta Ni Ni Ta Ni Ni Ta Ni Ni Ta Ni Ni Ta Ni Ni Ta Ni Ni Ta Ni Ni Ta Ni", "substrate_atoms": 80, "positions_from_the_learned_potential_A": [[1.6, 3.51, 7.56], [2.67, 1.09, 7.95], [4.82, 1.47, 8.32], [2.89, 12.34, 8.69], [3.24, 4.41, 8.67], [6.86, 5.25, 8.62], [5.4, 3.6, 8.97], [1.03, 2.07, 9.11], [3.31, 2.45, 9.91], [6.67, 12.41, 10.04], [0.34, 0.28, 10.88], [6.36, 5.0, 11.01], [4.96, 3.25, 11.21], [2.5, 4.22, 11.2], [1.09, 2.46, 11.38], [2.81, 0.92, 11.57], [5.03, 1.25, 12.33], [4.19, 4.99, 12.6], [6.43, 5.29, 13.3], [2.04, 3.76, 13.51], [0.64, 2.0, 13.66], [4.29, 3.0, 13.72], [2.88, 1.24, 13.86], [2.74, 5.91, 14.1], [0.76, 0.01, 14.78], [5.98, 3.77, 15.05], [2.11, 4.02, 15.83], [3.88, 2.52, 16.15], [2.5, 0.74, 16.14], [6.13, 1.76, 16.1], [2.79, 6.17, 16.42], [4.56, 4.71, 16.5], [6.76, 5.02, 17.37], [1.65, 2.58, 17.59], [3.73, 2.94, 18.58], [5.51, 1.48, 18.2], [2.09, 6.13, 18.86], [1.53, 0.51, 18.41], [4.2, 5.37, 18.56], [6.2, 3.5, 19.07], [5.88, 9.73, 7.56], [6.95, 7.32, 7.95], [3.01, 7.7, 8.32], [4.7, 6.11, 8.69], [7.52, 10.64, 8.67], [5.04, 11.48, 8.62], [3.58, 9.82, 8.97], [5.31, 8.29, 9.11], [7.59, 8.67, 9.91], [2.39, 6.18, 10.04], [4.62, 6.51, 10.88], [4.54, 11.23, 11.01], [3.14, 9.47, 11.21], [6.78, 10.45, 11.2], [5.38, 8.69, 11.38], [7.09, 7.14, 11.57], [3.21, 7.47, 12.33], [2.37, 11.21, 12.6], [4.62, 11.51, 13.3], [6.32, 9.99, 13.51], [4.92, 8.22, 13.66], [2.48, 9.23, 13.72], [7.16, 7.46, 13.86], [7.06, 12.16, 14.09], [4.98, 6.21, 14.73], [4.21, 9.95, 15.08], [6.45, 10.36, 15.77], [2.03, 8.74, 16.05], [6.69, 6.95, 16.09], [4.17, 7.89, 16.08], [7.17, 12.43, 16.38], [2.8, 10.92, 16.52], [5.02, 11.23, 17.36], [5.85, 8.79, 17.23], [7.88, 9.3, 18.34], [3.5, 7.81, 18.29], [6.6, 12.33, 18.99], [5.84, 6.88, 18.48], [2.54, 11.39, 18.66], [5.08, 9.39, 19.21], [1.83, 1.44, 30.84], [2.84, 12.33, 29.57], [1.83, 1.44, 28.19], [2.85, 12.34, 26.91], [1.84, 1.44, 25.59], [3.31, 2.94, 24.32], [1.75, 1.32, 22.97], [2.77, 12.35, 21.35], [2.1, 1.56, 20.28], [4.88, 1.44, 30.84], [5.89, 12.33, 29.57], [4.88, 1.44, 28.19], [5.9, 12.34, 26.91], [4.89, 1.44, 25.59], [6.32, 3.04, 24.27], [4.99, 1.43, 22.98], [5.94, 12.37, 21.76], [4.73, 1.72, 20.41], [4.73, 4.55, 30.84], [3.28, 2.99, 29.57], [4.73, 4.55, 28.19], [3.29, 3.0, 26.91], [4.74, 4.55, 25.59], [6.3, 6.13, 24.24], [4.68, 4.7, 23.05], [3.29, 3.02, 21.89], [4.7, 4.37, 20.54], [1.68, 4.55, 30.84], [6.33, 2.99, 29.57], [1.68, 4.55, 28.19], [6.33, 3.0, 26.91], [1.69, 4.55, 25.59], [3.02, 6.21, 24.26], [1.75, 4.56, 23.02], [6.44, 3.01, 21.72], [2.17, 4.09, 19.8], [4.58, 7.66, 30.84], [3.13, 6.1, 29.57], [4.59, 7.67, 28.19], [3.14, 6.11, 26.91], [4.59, 7.67, 25.59], [5.97, 9.28, 24.28], [4.63, 7.45, 22.95], [3.07, 6.11, 21.53], [4.73, 7.42, 20.36], [1.54, 7.66, 30.84], [6.18, 6.1, 29.57], [1.54, 7.67, 28.19], [6.19, 6.11, 26.91], [1.54, 7.67, 25.59], [3.14, 9.14, 24.18], [1.55, 7.82, 22.83], [6.28, 6.03, 21.62], [7.31, 7.87, 20.09], [4.44, 10.78, 30.84], [2.99, 9.22, 29.57], [4.44, 10.78, 28.19], [2.99, 9.22, 26.91], [4.45, 10.78, 25.59], [5.95, 12.27, 24.26], [4.23, 10.94, 22.87], [3.01, 9.29, 21.22], [4.68, 11.4, 19.94], [7.49, 10.78, 30.84], [6.04, 9.22, 29.57], [7.49, 10.78, 28.19], [6.04, 9.22, 26.91], [7.5, 10.78, 25.59], [2.75, 12.32, 24.28], [7.64, 10.66, 22.86], [5.84, 9.23, 21.82], [7.11, 10.49, 20.25]], "relaxed_positions_A": [[1.6, 3.51, 7.56], [2.67, 1.09, 7.95], [4.82, 1.47, 8.32], [2.89, 12.34, 8.69], [3.24, 4.41, 8.67], [6.86, 5.25, 8.62], [5.4, 3.6, 8.97], [1.03, 2.07, 9.11], [3.31, 2.45, 9.91], [6.67, 12.41, 10.04], [0.34, 0.28, 10.88], [6.36, 5.0, 11.01], [4.96, 3.25, 11.21], [2.5, 4.22, 11.2], [1.09, 2.46, 11.38], [2.81, 0.92, 11.57], [5.03, 1.25, 12.33], [4.19, 4.99, 12.6], [6.43, 5.29, 13.3], [2.04, 3.76, 13.51], [0.64, 2.0, 13.66], [4.29, 3.0, 13.72], [2.88, 1.24, 13.86], [2.74, 5.9, 14.12], [0.77, 0.0, 14.82], [5.97, 3.79, 15.05], [2.14, 4.0, 15.86], [3.9, 2.53, 16.21], [2.49, 0.77, 16.21], [6.16, 1.79, 16.09], [2.81, 6.19, 16.44], [4.57, 4.71, 16.57], [6.8, 5.05, 17.36], [1.71, 2.53, 17.63], [3.77, 2.86, 18.75], [5.55, 1.6, 18.16], [2.21, 6.08, 18.85], [1.34, 0.37, 18.5], [4.35, 5.38, 18.67], [6.3, 3.57, 19.07], [5.88, 9.73, 7.56], [6.95, 7.32, 7.95], [3.01, 7.7, 8.32], [4.7, 6.11, 8.69], [7.52, 10.64, 8.67], [5.04, 11.48, 8.62], [3.58, 9.82, 8.97], [5.31, 8.29, 9.11], [7.59, 8.67, 9.91], [2.39, 6.18, 10.04], [4.62, 6.51, 10.88], [4.54, 11.23, 11.01], [3.14, 9.47, 11.21], [6.78, 10.45, 11.2], [5.38, 8.69, 11.38], [7.09, 7.14, 11.57], [3.21, 7.47, 12.33], [2.37, 11.21, 12.6], [4.62, 11.51, 13.3], [6.32, 9.99, 13.51], [4.92, 8.22, 13.66], [2.48, 9.23, 13.72], [7.16, 7.46, 13.86], [7.06, 12.17, 14.09], [4.98, 6.2, 14.74], [4.19, 9.96, 15.09], [6.46, 10.37, 15.77], [2.02, 8.74, 16.04], [6.68, 6.96, 16.09], [4.17, 7.9, 16.09], [7.17, 12.46, 16.37], [2.76, 10.9, 16.63], [4.97, 11.22, 17.25], [5.83, 8.79, 17.24], [7.75, 9.08, 18.39], [3.58, 7.87, 18.36], [7.26, 12.11, 18.88], [5.95, 6.93, 18.56], [3.14, 10.64, 18.89], [5.18, 9.44, 19.29], [1.98, 1.32, 30.91], [3.0, 12.21, 29.64], [1.99, 1.32, 28.26], [3.0, 12.22, 26.98], [1.99, 1.32, 25.66], [3.47, 2.81, 24.37], [1.94, 1.19, 23.0], [3.05, 12.16, 21.36], [2.19, 1.53, 20.29], [5.03, 1.32, 30.91], [6.05, 12.21, 29.64], [5.03, 1.32, 28.26], [6.05, 12.22, 26.98], [5.04, 1.32, 25.66], [6.48, 2.89, 24.32], [5.15, 1.28, 23.01], [6.13, 12.21, 21.78], [4.95, 1.52, 20.45], [4.89, 4.43, 30.91], [3.44, 2.87, 29.64], [4.89, 4.43, 28.26], [3.44, 2.88, 26.98], [4.89, 4.43, 25.66], [6.41, 6.02, 24.3], [4.83, 4.54, 23.1], [3.43, 2.87, 21.93], [4.83, 4.22, 20.61], [1.84, 4.43, 30.91], [6.48, 2.87, 29.64], [1.84, 4.43, 28.26], [6.49, 2.88, 26.98], [1.85, 4.43, 25.66], [3.21, 6.05, 24.32], [1.87, 4.45, 23.07], [6.57, 2.88, 21.77], [2.28, 4.07, 19.89], [4.74, 7.54, 30.91], [3.29, 5.98, 29.64], [4.74, 7.54, 28.26], [3.29, 5.99, 26.98], [4.75, 7.54, 25.66], [6.17, 9.13, 24.36], [4.74, 7.38, 23.0], [3.21, 5.98, 21.56], [4.88, 7.41, 20.45], [1.69, 7.54, 30.91], [6.34, 5.98, 29.64], [1.69, 7.54, 28.26], [6.34, 5.99, 26.98], [1.7, 7.54, 25.66], [3.23, 9.05, 24.26], [1.71, 7.64, 22.9], [6.38, 5.9, 21.69], [7.51, 7.71, 20.23], [4.59, 10.65, 30.91], [3.14, 9.1, 29.64], [4.6, 10.66, 28.26], [3.15, 9.1, 26.98], [4.6, 10.66, 25.66], [6.09, 12.18, 24.33], [4.46, 10.79, 22.97], [3.2, 9.17, 21.36], [5.17, 11.58, 19.73], [7.64, 10.65, 30.91], [6.19, 9.1, 29.64], [7.64, 10.66, 28.26], [6.2, 9.1, 26.98], [7.65, 10.66, 25.66], [2.95, 12.22, 24.35], [7.78, 10.61, 22.93], [6.05, 9.12, 21.91], [7.31, 10.34, 20.29]], "largest_force_eV_per_A": 0.052}, "notes_on_the_results": {"warnings": ["The joined cell has rearranged, moving an atom of Ni in TaNi₂ by 1.3 Å, and another search could end elsewhere."]}, "run_times": ["structure search with the learned potential PET-MAD and D3 (152 atoms): 428 s on 16 vCPUs (AMD EPYC).", "r²SCAN+rVV10 relaxation of a slab in our DFT code, 7 runs (72 to 152 atoms): 137 to 1,705 s each on 16 vCPUs (AMD EPYC, Intel Xeon).", "r²SCAN+rVV10 single point of a slab in our DFT code, 3 runs (152 atoms): 254 to 700 s each on 60 vCPUs (Intel Xeon).", "r²SCAN+rVV10 single point of a slab in our DFT code, 4 runs (72 to 80 atoms): 102 to 418 s each on 16 vCPUs (AMD EPYC, Intel Xeon)."]}